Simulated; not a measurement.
{"formula": "PbIBr", "space_group": "Pnma", "property": "electric field gradients and quadrupole couplings", "method": {"name": "r²SCAN+rVV10", "program": "dft", "known_error": "In our tests on 74 crystals, 83 quadrupole couplings of various elements lay typically 10% from the measured ones, and within 25% four times in five, though small ones can be far off."}, "notes": ["The gradients are for atoms at rest. Vzz is the tensor's principal value of largest size. A coupling is the size of eQVzz/h, for the isotope's tabulated quadrupole moment Q (Stone, IAEA, INDC(NDS)-0833, 2021).", "Spin–orbit coupling is left out, which can move the gradients at and beside Pb and I. In our tests it moved some heavy elements' by next to nothing, and Bi's in Bi₂Se₃ by over half.", "We haven't compared a gradient at Pb with measurement, so the known error doesn't cover it.", "The remaining notes are on the crystal's structure and ground state.", "Without spin–orbit coupling, the gap in r²SCAN+rVV10 of a halide of Tl or Pb is typically about 10% too narrow.", "With spin–orbit coupling a gap in r²SCAN+rVV10 is usually too narrow, so it needn't be nearer the real one than the gap without."], "structure": {"cell": {"a": 8.664, "b": 4.443, "c": 10.485}, "sites": [["Pb", "4c", 0.1639, 0.25, 0.1546], ["I", "4c", 0.0004, 0.25, 0.6708], ["Br", "4c", 0.3428, 0.25, 0.4464]], "relaxed_in": "r²SCAN+rVV10", "starting_structure": "a calculated one from the Materials Project"}, "values": {"sites": {"Pb": {"Vzz_1e21_V_per_m2": 6.25, "asymmetry": 0.05}, "I": {"Vzz_1e21_V_per_m2": -25.5, "asymmetry": 0.08, "isotope": "127I", "quadrupole_coupling_size_MHz": 424, "highest_NQR_line_MHz": 127}, "Br": {"Vzz_1e21_V_per_m2": 7.48, "asymmetry": 0.02, "Vzz_axis": "at 34° to its shortest bond (to Pb)", "isotope": "79Br", "quadrupole_coupling_size_MHz": 55.8, "highest_NQR_line_MHz": 27.9}}}, "ground_state": {"method": "r²SCAN+rVV10", "program": "dft", "energy_above_hull_meV_per_atom": 0, "magnetic_order": "none"}, "notes_on_the_results": {"notes": ["Among the atoms of Br, Vzz lies along 2 different directions.", "By Löwdin's projections, Br's p orbital along the axis of Vzz holds 1.74 electrons, and the two across it 1.82 each on average. These counts move charge from anions to cations, so they compare only between sites with like neighbours, and to about 0.03 electron. In our tests an imbalance of under 0.2 electron followed the gradient poorly."]}, "run_times": {"this_property": ["r²SCAN+rVV10 single point with electric field gradients (12 atoms, 108 k-points): 25 s on 4 vCPUs (AMD EPYC).", "r²SCAN+rVV10 single point (12 atoms, 108 k-points): 35 s on 4 vCPUs (AMD EPYC).", "Together these used 4.0 vCPU-minutes."]}}